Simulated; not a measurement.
{"formula": "TeSe3O9", "space_group": "Cc", "property": "band gap under pressure", "method": {"name": "r²SCAN, from cells of slightly less and more volume with the shape and atoms relaxed, at 0 K", "program": "dft", "known_error": "In our tests of r²SCAN on nine mostly stiff crystals without moments, the gap's dE/d ln V was on average 1.0 eV from the measured one and its dE/dP 7 meV per GPa, though a soft crystal's error per GPa can be many times that."}, "notes": ["The slopes leave out spin–orbit coupling, which can change them.", "The remaining notes are on the crystal's structure and ground state.", "The gap in r²SCAN is typically 20 to 30% too narrow, by our tests."], "caution": "Some of these results are doubtful; see the notes after them.", "values": {"gap_slope_with_pressure_meV_per_GPa": -15.4, "gap_slope_with_log_volume_eV": 0.31, "least_direct_gap_slope_with_log_volume_eV": -0.27, "hydrostatic_bulk_modulus_GPa": 20.0}, "structure": {"cell": {"a": 12.935, "b": 8.326, "c": 10.275, "beta": 135.71}, "sites": [["Te", "4a", 0, -0.0566, 0], ["Se", "4a", 0.074, 0.2531, 0.8427], ["Se", "4a", 0.1565, 0.2922, 0.2462], ["Se", "4a", 0.3238, 0.1433, 0.6599], ["O", "4a", 0.0299, 0.4193, 0.1717], ["O", "4a", 0.0587, 0.1014, 0.1817], ["O", "4a", 0.1019, 0.0631, 0.9497], ["O", "4a", 0.2004, 0.1573, 0.6852], ["O", "4a", 0.2494, 0.2951, 0.4947], ["O", "4a", 0.3125, 0.4926, 0.3046], ["O", "4a", 0.4665, 0.2447, 0.857], ["O", "4a", 0.4593, 0.1585, 0.3363], ["O", "4a", 0.451, 0.308, 0.1063]], "relaxed_in": "r²SCAN", "starting_structure": "a calculated one from the Alexandria database"}, "ground_state": {"method": "r²SCAN", "program": "dft", "energy_above_hull_meV_per_atom": 96, "band_gap_eV": 2.68, "band_gap_with_spin_orbit_eV": 2.69, "magnetic_order": "none"}, "notes_on_the_results": {"notes": ["With 2% less and more volume (steps of 0.02 in ln V), and the shape and atoms relaxed, the pressure changes by +0.45 and −0.36 GPa, which is a bulk modulus of 20.0 GPa. Each 1% of volume changes a by 0.35%, b by 0.58% and c by 0.35%, and the angles too.", "The r²SCAN gap changes by −3 meV when squeezed and by +9 meV when stretched, so dE/d ln V is 0.31 eV and dE/dP is −15.4 meV per GPa. The two sides differ, so that slope is rough.", "The least direct gap changes by +4 meV when squeezed and by −7 meV when stretched, so its dE/d ln V is −0.27 eV and its dE/dP is 13.7 meV per GPa.", "A slope of under 1 eV in the volume is within the method's error, so even its sign is unsure.", "The remaining notes are on the crystal's structure and ground state.", "The crystal's relaxation moved far from the starting structure."]}, "run_times": {"this_property": ["r²SCAN relaxation in a fixed cell, 9 runs (26 atoms, 100 k-points): from 42 s (5 steps) to 1.7 min (8 steps) on 16 vCPUs (AMD EPYC), summing to 9.1 min.", "r²SCAN single point with band energies, 3 runs (26 atoms, 3×3×3 k-mesh): from 13 s (bands at 30 k-points) to 16 s (bands at 38 k-points) on 16 vCPUs (AMD EPYC), summing to 43 s.", "Together these used 2.6 vCPU-hours."]}}